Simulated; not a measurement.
{"material": "amorphous Al₁O₁.₂₉N₀.₁₄ on AlGaAs₂", "family": "amorphous insulators on silicon, germanium and other cubic channels", "design": {"channel": "AlGaAs2", "host": "Al", "guest": null, "share": 0.4, "nitrogen": 0.1}, "what": "one periodic stack of amorphous Al₁O₁.₂₉N₀.₁₄ and AlGaAs₂(001), with two interfaces", "formula": "Al90Ga24As40N10O96", "method": "A stack is periodic, with two abrupt interfaces on AlGaAs₂(001), and has no native oxide, interlayer, hydrogen or fixed charge. Both of the channel's faces end in Al and Ga. The insulator has just enough extra anions to take the electrons of the faces' cut bonds. The channel is an unstrained, ordered cell of eight atoms, and not a random alloy. The insulator was melted and quenched between the faces by the learned potential PET-MAD, with every mass set to 25 u, under restraints that keep the channel whole, its back bonds free of anions, the anions apart and the film unpolarised. Then r²SCAN relaxed it for up to about eight steps at one k-point, with the channel's inner planes held, and lined up the two sides by the potentials at their atoms. The insulator's edges are medians over 6 cells of the glass alone, which PET-MAD quenched and r²SCAN relaxed. They are from PBE0 with 1/ε∞ of exact exchange, in one snapshot of PET-MAD's zero-point and 300 K vibrations. The channel's edges are HSE06's at r²SCAN's lattice, with the valence edge raised as spin–orbit coupling raises r²SCAN's. The code is our DFT code, but for the channel's lattice and spin–orbit shift and the glass's ε∞, which are VASP's.", "check_against_measurements": {"summary": "This method failed its check, against internal photoemission from one group on 12 channels and photoemission from seven groups on silicon. Between channels, a change in the insulator's conduction edge over the channel's valence edge was 0.68 eV off (root mean square), where 0.5 was allowed and predicting no change gives 0.70. A change of insulator was 0.69 eV off for electrons, against 0.64, and 0.87 for holes, against 0.92. Without silica, both were about twice as far off as predicting no change. Against internal photoemission, the conduction edges of insulators other than silica lay 0.5 eV too low on silicon, on average, and 0.5 eV too high on germanium. Barriers for holes were 0.7 eV too high on average, and Al₂O₃'s and HfO₂'s on silicon 0.9 to 2.3 eV too high. Nine of the alloy channels weren't compared, SiGe among them. The channel's gap, which the barrier for electrons subtracts, is unchecked, as are the density, the permittivity and the bonds.", "properties": {}}, "caveats": ["The potential feels no long-range field, and it sets where the ions near the interface end up, and so the interface's dipole. Melting eight pairs again in r²SCAN moved their mean barriers by up to 0.7 eV, and the standard errors leave that out.", "A stack has a gap if r²SCAN gives it over 0.3 eV at its one k-point. The others are averaged in, and the mean is unsound if they are the majority.", "By our own rule, a cell is partly crystallised if its cations' strongest Bragg peak is over half a perfect crystal's. Glassy ones have 0.15 to 0.4 of it, and some lie between.", "The hybrid's gaps of these glasses can miss those of real films by about 2 eV either way. Silica's is 9.9 eV against a measured 8.9 (Afanas'ev and Stesmans, 2000)."], "this_stack": {"electron_barrier_ev": 1.681, "hole_barrier_ev": 3.066, "r2scan_gap_at_one_k_point_ev": 1.723}, "mean_of_all_stacks": {"electron_barrier_ev": 1.257, "hole_barrier_ev": 3.487, "percent_with_a_gap": 100.0}, "partly_crystallised": false, "strongest_bragg_peak_of_the_cations": 0.147, "mean_atom_of_the_channel_faces": {"bonds_to_insulator_anions": 2.0, "bonds_to_insulator_cations": 0.375, "bonds_along_the_face": 0.0, "share_with_under_four_bonds": 0.188}, "largest_force_left_ev_angstrom": 0.04, "quench_ps": 13.8, "structure_from_learned_potential": {"lattice_angstrom": [[11.347, 0.0, 0.0], [0.0, 11.347, 0.0], [0.0, 0.0, 32.125]], "sites_fractional": [["Al", 0.9837, 0.0253, 0.4479], ["Ga", 0.2808, 0.2827, 0.4285], ["Al", 0.0393, 0.5373, 0.4476], ["Ga", 0.2323, 0.7622, 0.4394], ["Al", 0.5264, 0.0277, 0.4529], ["Ga", 0.7388, 0.2244, 0.4315], ["Al", 0.4855, 0.4817, 0.4433], ["Ga", 0.7623, 0.7689, 0.4446], ["As", 0.1266, 0.393, 0.396], ["As", 0.3877, 0.1215, 0.3995], ["As", 0.1146, 0.896, 0.4003], ["As", 0.3769, 0.6321, 0.401], ["As", 0.6282, 0.3827, 0.398], ["As", 0.869, 0.1112, 0.3899], ["As", 0.6178, 0.8801, 0.4021], ["As", 0.8852, 0.6319, 0.4019], ["Al", 0.0003, 0.2504, 0.3546], ["Ga", 0.2512, 0.0029, 0.3545], ["Al", 0.0024, 0.7557, 0.355], ["Ga", 0.2571, 0.51, 0.3525], ["Al", 0.504, 0.2529, 0.3531], ["Ga", 0.7383, 0.9898, 0.3518], ["Al", 0.5017, 0.7537, 0.3555], ["Ga", 0.7592, 0.5083, 0.3549], ["As", 0.1246, 0.125, 0.3091], ["As", 0.3754, 0.375, 0.3091], ["As", 0.1246, 0.625, 0.3091], ["As", 0.3754, 0.875, 0.3091], ["As", 0.6246, 0.125, 0.3091], ["As", 0.8754, 0.375, 0.3091], ["As", 0.6246, 0.625, 0.3091], ["As", 0.8754, 0.875, 0.3091], ["Al", 0.0, 0.0, 0.2649], ["Ga", 0.25, 0.25, 0.2649], ["Al", 0.0, 0.5, 0.2649], ["Ga", 0.25, 0.75, 0.2649], ["Al", 0.5, 0.0, 0.2649], ["Ga", 0.75, 0.25, 0.2649], ["Al", 0.5, 0.5, 0.2649], ["Ga", 0.75, 0.75, 0.2649], ["As", 0.1246, 0.375, 0.2208], ["As", 0.3754, 0.125, 0.2208], ["As", 0.1246, 0.875, 0.2208], ["As", 0.3754, 0.625, 0.2208], ["As", 0.6246, 0.375, 0.2208], ["As", 0.8754, 0.125, 0.2208], ["As", 0.6246, 0.875, 0.2208], ["As", 0.8754, 0.625, 0.2208], ["Al", 0.0, 0.25, 0.1766], ["Ga", 0.25, 0.0, 0.1766], ["Al", 0.0, 0.75, 0.1766], ["Ga", 0.25, 0.5, 0.1766], ["Al", 0.5, 0.25, 0.1766], ["Ga", 0.75, 0.0, 0.1766], ["Al", 0.5, 0.75, 0.1766], ["Ga", 0.75, 0.5, 0.1766], ["As", 0.1246, 0.125, 0.1325], ["As", 0.3754, 0.375, 0.1325], ["As", 0.1246, 0.625, 0.1325], ["As", 0.3754, 0.875, 0.1325], ["As", 0.6246, 0.125, 0.1325], ["As", 0.8754, 0.375, 0.1325], ["As", 0.6246, 0.625, 0.1325], ["As", 0.8754, 0.875, 0.1325], ["Al", 0.9974, 0.0045, 0.089], ["Ga", 0.2504, 0.2533, 0.0877], ["Al", 0.9978, 0.496, 0.089], ["Ga", 0.2502, 0.7556, 0.0904], ["Al", 0.5053, 0.991, 0.0862], ["Ga", 0.7541, 0.2478, 0.0872], ["Al", 0.4991, 0.4986, 0.0887], ["Ga", 0.7479, 0.754, 0.0878], ["As", 0.1116, 0.3654, 0.0453], ["As", 0.39, 0.1261, 0.0401], ["As", 0.1186, 0.876, 0.0452], ["As", 0.3919, 0.6477, 0.05], ["As", 0.6113, 0.3528, 0.0415], ["As", 0.8916, 0.1357, 0.0424], ["As", 0.6229, 0.8607, 0.0388], ["As", 0.8752, 0.6244, 0.0431], ["Al", 0.0059, 0.2393, 0.9811], ["Ga", 0.2128, 0.0419, 0.0114], ["Al", 0.0315, 0.7207, 0.9993], ["Ga", 0.2446, 0.5182, 0.0243], ["Al", 0.5453, 0.1877, 0.9854], ["Ga", 0.763, 0.9952, 0.0075], ["Al", 0.5076, 0.7312, 0.9791], ["Ga", 0.7041, 0.524, 0.0149], ["Al", 0.7445, 0.0788, 0.666], ["Al", 0.0817, 0.0876, 0.542], ["O", 0.7067, 0.6937, 0.49], ["O", 0.6496, 0.0127, 0.7063], ["Al", 0.8288, 0.4739, 0.747], ["O", 0.2221, 0.416, 0.8387], ["Al", 0.8283, 0.7431, 0.7067], ["O", 0.111, 0.5956, 0.6451], ["O", 0.5173, 0.2822, 0.6304], ["O", 0.2623, 0.2396, 0.6229], ["O", 0.7113, 0.4382, 0.8591], ["Al", 0.5855, 0.5114, 0.8776], ["Al", 0.1781, 0.8318, 0.5941], ["Al", 0.9521, 0.8995, 0.9257], ["O", 0.1895, 0.4006, 0.6956], ["O", 0.4367, 0.0316, 0.8268], ["O", 0.0759, 0.2393, 0.5228], ["O", 0.4658, 0.4259, 0.5668], ["Al", 0.3019, 0.1874, 0.5668], ["O", 0.2716, 0.2766, 0.919], ["O", 0.0583, 0.3506, 0.9462], ["O", 0.1386, 0.1492, 0.9758], ["O", 0.0893, 0.2187, 0.8752], ["O", 0.5651, 0.9039, 0.7683], ["Al", 0.9067, 0.7471, 0.5871], ["N", 0.5517, 0.6612, 0.5695], ["N", 0.2196, 0.1365, 0.7123], ["O", 0.4062, 0.3187, 0.699], ["Al", 0.0422, 0.8081, 0.8414], ["N", 0.9175, 0.8613, 0.8719], ["O", 0.5315, 0.5363, 0.7183], ["Al", 0.1949, 0.9216, 0.9003], ["O", 0.8702, 0.2696, 0.848], ["Al", 0.4525, 0.5087, 0.9576], ["O", 0.8335, 0.8602, 0.5616], ["O", 0.4957, 0.3274, 0.7783], ["Al", 0.7828, 0.9294, 0.8539], ["O", 0.7652, 0.5051, 0.5464], ["Al", 0.0775, 0.7415, 0.6643], ["O", 0.6968, 0.705, 0.6777], ["Al", 0.7325, 0.97, 0.5907], ["O", 0.9861, 0.0206, 0.5048], ["O", 0.8454, 0.379, 0.6209], ["Al", 0.1419, 0.3855, 0.5287], ["Al", 0.2619, 0.9884, 0.6782], ["O", 0.1358, 0.6715, 0.8482], ["Al", 0.5458, 0.7866, 0.8924], ["O", 0.632, 0.211, 0.8224], ["O", 0.4859, 0.4292, 0.9124], ["Al", 0.2306, 0.5237, 0.6682], ["O", 0.8011, 0.2012, 0.6875], ["Al", 0.7604, 0.498, 0.6021], ["O", 0.6592, 0.2766, 0.5472], ["O", 0.3725, 0.8812, 0.711], ["O", 0.7983, 0.6527, 0.6098], ["O", 0.1266, 0.0387, 0.6503], ["O", 0.6486, 0.0811, 0.6213], ["Al", 0.1207, 0.5225, 0.8636], ["O", 0.3831, 0.3727, 0.4624], ["O", 0.9841, 0.4455, 0.8709], ["Al", 0.2759, 0.7612, 0.8355], ["Al", 0.5021, 0.12, 0.6272], ["Al", 0.6492, 0.5511, 0.6864], ["Al", 0.7064, 0.961, 0.755], ["O", 0.4504, 0.1532, 0.5747], ["O", 0.6197, 0.526, 0.6308], ["O", 0.5975, 0.6466, 0.8974], ["O", 0.0345, 0.0317, 0.7639], ["O", 0.322, 0.4375, 0.9783], ["Al", 0.7128, 0.175, 0.5138], ["Al", 0.9275, 0.9322, 0.7727], ["O", 0.4998, 0.2051, 0.9364], ["O", 0.5797, 0.5817, 0.9832], ["O", 0.7608, 0.0721, 0.8813], ["O", 0.3338, 0.4722, 0.7678], ["Al", 0.4949, 0.9818, 0.7197], ["O", 0.6321, 0.136, 0.467], ["O", 0.5173, 0.5202, 0.4953], ["Al", 0.4194, 0.2825, 0.9015], ["Al", 0.7827, 0.1078, 0.9334], ["Al", 0.3302, 0.9397, 0.5226], ["O", 0.2504, 0.514, 0.5157], ["O", 0.9968, 0.1434, 0.5881], ["O", 0.9855, 0.7899, 0.7903], ["Al", 0.2361, 0.6592, 0.9432], ["Al", 0.0956, 0.5817, 0.5891], ["O", 0.8408, 0.9765, 0.955], ["O", 0.0772, 0.0004, 0.9219], ["Al", 0.3767, 0.3342, 0.645], ["O", 0.8439, 0.9939, 0.6328], ["N", 0.4155, 0.0637, 0.6698], ["Al", 0.2058, 0.3981, 0.9422], ["O", 0.1274, 0.6544, 0.4678], ["O", 0.8529, 0.8986, 0.4641], ["O", 0.894, 0.2182, 0.9378], ["O", 0.4579, 0.1123, 0.7522], ["Al", 0.4743, 0.5503, 0.603], ["O", 0.8242, 0.8787, 0.7336], ["O", 0.9806, 0.7776, 0.9554], ["O", 0.1012, 0.2932, 0.7762], ["O", 0.1132, 0.564, 0.7545], ["Al", 0.0926, 0.4111, 0.7383], ["O", 0.1008, 0.9538, 0.5725], ["Al", 0.868, 0.3341, 0.6777], ["Al", 0.8541, 0.427, 0.8318], ["Al", 0.6239, 0.3723, 0.8127], ["O", 0.354, 0.4866, 0.6357], ["O", 0.6209, 0.8593, 0.6039], ["Al", 0.3774, 0.4082, 0.8168], ["N", 0.0113, 0.8153, 0.6223], ["O", 0.2898, 0.6361, 0.7014], ["O", 0.3888, 0.6485, 0.9535], ["O", 0.273, 0.8066, 0.4958], ["O", 0.9297, 0.5216, 0.7965], ["N", 0.0019, 0.436, 0.4897], ["Al", 0.654, 0.7101, 0.6212], ["Al", 0.9809, 0.2991, 0.6026], ["O", 0.9888, 0.7275, 0.7081], ["O", 0.8245, 0.6315, 0.7441], ["O", 0.4556, 0.7195, 0.638], ["N", 0.0479, 0.4283, 0.5747], ["Al", 0.477, 0.7984, 0.5875], ["O", 0.2801, 0.0546, 0.8944], ["Al", 0.6333, 0.6008, 0.5229], ["O", 0.7523, 0.3942, 0.7846], ["O", 0.407, 0.2679, 0.8459], ["Al", 0.8543, 0.9426, 0.5162], ["O", 0.2294, 0.7966, 0.9248], ["O", 0.7566, 0.4482, 0.6967], ["O", 0.3532, 0.8839, 0.5747], ["O", 0.6807, 0.1186, 0.9766], ["Al", 0.1467, 0.1936, 0.6625], ["Al", 0.136, 0.1398, 0.7604], ["O", 0.0176, 0.2757, 0.6556], ["Al", 0.4526, 0.421, 0.7363], ["Al", 0.9822, 0.2705, 0.4802], ["Al", 0.3838, 0.4316, 0.5172], ["O", 0.5338, 0.8393, 0.943], ["N", 0.7951, 0.0092, 0.8013], ["Al", 0.0032, 0.9892, 0.6173], ["N", 0.2056, 0.6867, 0.572], ["O", 0.8276, 0.2405, 0.4834], ["O", 0.948, 0.3995, 0.7218], ["O", 0.5084, 0.4815, 0.8314], ["O", 0.2253, 0.8288, 0.6547], ["O", 0.1959, 0.5317, 0.9131], ["Al", 0.1698, 0.1458, 0.9176], ["O", 0.6347, 0.8724, 0.8558], ["N", 0.1885, 0.8957, 0.8434], ["Al", 0.9775, 0.6482, 0.7643], ["O", 0.9728, 0.6376, 0.556], ["O", 0.3083, 0.7159, 0.7867], ["O", 0.2455, 0.0743, 0.5349], ["Al", 0.5373, 0.2896, 0.5755], ["O", 0.2255, 0.144, 0.8084], ["Al", 0.214, 0.668, 0.5167], ["Al", 0.774, 0.1525, 0.833], ["Al", 0.3564, 0.7599, 0.6778], ["Al", 0.5141, 0.8965, 0.8204], ["Al", 0.9253, 0.4987, 0.5357], ["Al", 0.1554, 0.2745, 0.8285], ["Al", 0.4849, 0.1747, 0.8042], ["Al", 0.3746, 0.1727, 0.7113], ["O", 0.7484, 0.0426, 0.5391], ["Al", 0.2831, 0.0293, 0.8389], ["O", 0.0466, 0.1718, 0.445], ["O", 0.4531, 0.976, 0.4948], ["O", 0.4252, 0.8001, 0.8534], ["O", 0.1542, 0.6277, 0.9901], ["Al", 0.2632, 0.607, 0.7554], ["O", 0.2868, 0.3146, 0.5375], ["Al", 0.9661, 0.3013, 0.8948]]}, "structure_after_r2scan": {"lattice_angstrom": [[11.347, 0.0, 0.0], [0.0, 11.347, 0.0], [0.0, 0.0, 32.125]], "sites_fractional": [["Al", 0.9827, 0.0222, 0.446], ["Ga", 0.27, 0.2762, 0.4294], ["Al", 0.0361, 0.5322, 0.4463], ["Ga", 0.2298, 0.7577, 0.4385], ["Al", 0.5208, 0.0259, 0.4507], ["Ga", 0.7349, 0.2226, 0.4306], ["Al", 0.4799, 0.4765, 0.4426], ["Ga", 0.7589, 0.765, 0.4436], ["As", 0.1241, 0.3912, 0.3946], ["As", 0.3831, 0.1219, 0.3988], ["As", 0.1141, 0.893, 0.3996], ["As", 0.3747, 0.6297, 0.4008], ["As", 0.6265, 0.3816, 0.3979], ["As", 0.8652, 0.1107, 0.3892], ["As", 0.6151, 0.8773, 0.4016], ["As", 0.8823, 0.6295, 0.4014], ["Al", 0.9987, 0.2487, 0.3544], ["Ga", 0.2505, 0.0016, 0.3542], ["Al", 0.0004, 0.7534, 0.3549], ["Ga", 0.2564, 0.5085, 0.3523], ["Al", 0.5025, 0.2521, 0.3533], ["Ga", 0.7356, 0.9867, 0.3515], ["Al", 0.4997, 0.7517, 0.3552], ["Ga", 0.7579, 0.5068, 0.3546], ["As", 0.1246, 0.125, 0.3091], ["As", 0.3754, 0.375, 0.3091], ["As", 0.1246, 0.625, 0.3091], ["As", 0.3754, 0.875, 0.3091], ["As", 0.6246, 0.125, 0.3091], ["As", 0.8754, 0.375, 0.3091], ["As", 0.6246, 0.625, 0.3091], ["As", 0.8754, 0.875, 0.3091], ["Al", 0.0, 0.0, 0.2649], ["Ga", 0.25, 0.25, 0.2649], ["Al", 0.0, 0.5, 0.2649], ["Ga", 0.25, 0.75, 0.2649], ["Al", 0.5, 0.0, 0.2649], ["Ga", 0.75, 0.25, 0.2649], ["Al", 0.5, 0.5, 0.2649], ["Ga", 0.75, 0.75, 0.2649], ["As", 0.1246, 0.375, 0.2208], ["As", 0.3754, 0.125, 0.2208], ["As", 0.1246, 0.875, 0.2208], ["As", 0.3754, 0.625, 0.2208], ["As", 0.6246, 0.375, 0.2208], ["As", 0.8754, 0.125, 0.2208], ["As", 0.6246, 0.875, 0.2208], ["As", 0.8754, 0.625, 0.2208], ["Al", 0.0, 0.25, 0.1766], ["Ga", 0.25, 0.0, 0.1766], ["Al", 0.0, 0.75, 0.1766], ["Ga", 0.25, 0.5, 0.1766], ["Al", 0.5, 0.25, 0.1766], ["Ga", 0.75, 0.0, 0.1766], ["Al", 0.5, 0.75, 0.1766], ["Ga", 0.75, 0.5, 0.1766], ["As", 0.1246, 0.125, 0.1325], ["As", 0.3754, 0.375, 0.1325], ["As", 0.1246, 0.625, 0.1325], ["As", 0.3754, 0.875, 0.1325], ["As", 0.6246, 0.125, 0.1325], ["As", 0.8754, 0.375, 0.1325], ["As", 0.6246, 0.625, 0.1325], ["As", 0.8754, 0.875, 0.1325], ["Al", 0.9993, 0.002, 0.0884], ["Ga", 0.2505, 0.2517, 0.0875], ["Al", 0.998, 0.4952, 0.0886], ["Ga", 0.2519, 0.7536, 0.09], ["Al", 0.5046, 0.9912, 0.0856], ["Ga", 0.7551, 0.2459, 0.0871], ["Al", 0.5002, 0.4974, 0.0882], ["Ga", 0.7477, 0.7531, 0.0876], ["As", 0.1105, 0.3621, 0.0444], ["As", 0.3889, 0.1248, 0.0389], ["As", 0.1183, 0.87, 0.0441], ["As", 0.3925, 0.645, 0.0483], ["As", 0.6109, 0.348, 0.0406], ["As", 0.8917, 0.1327, 0.0415], ["As", 0.6204, 0.8569, 0.0381], ["As", 0.8755, 0.6231, 0.0426], ["Al", 0.0049, 0.2324, 0.9801], ["Ga", 0.213, 0.0363, 0.0104], ["Al", 0.0318, 0.7143, 0.9977], ["Ga", 0.2456, 0.513, 0.0233], ["Al", 0.5443, 0.1807, 0.9841], ["Ga", 0.7627, 0.9902, 0.0069], ["Al", 0.5077, 0.7219, 0.9776], ["Ga", 0.7069, 0.5176, 0.0136], ["Al", 0.743, 0.0694, 0.6646], ["Al", 0.0797, 0.0805, 0.5408], ["O", 0.702, 0.6849, 0.4876], ["O", 0.6487, 0.0028, 0.705], ["Al", 0.8263, 0.4623, 0.7462], ["O", 0.2196, 0.4049, 0.8372], ["Al", 0.8244, 0.7319, 0.7068], ["O", 0.1079, 0.5862, 0.6436], ["O", 0.515, 0.2751, 0.6294], ["O", 0.2605, 0.2322, 0.6217], ["O", 0.7094, 0.4258, 0.8581], ["Al", 0.5843, 0.4999, 0.8767], ["Al", 0.1722, 0.8224, 0.5929], ["Al", 0.9499, 0.8905, 0.9249], ["O", 0.1864, 0.3913, 0.6947], ["O", 0.4341, 0.0203, 0.8254], ["O", 0.0747, 0.2321, 0.5209], ["O", 0.4619, 0.42, 0.566], ["Al", 0.2996, 0.181, 0.5661], ["O", 0.2702, 0.268, 0.918], ["O", 0.0576, 0.3425, 0.9448], ["O", 0.1372, 0.1419, 0.9745], ["O", 0.0875, 0.2085, 0.8741], ["O", 0.5634, 0.895, 0.7672], ["Al", 0.9039, 0.7394, 0.5852], ["N", 0.5504, 0.6536, 0.5685], ["N", 0.2166, 0.1252, 0.7106], ["O", 0.4031, 0.3083, 0.6982], ["Al", 0.0419, 0.7967, 0.8407], ["N", 0.9172, 0.852, 0.8706], ["O", 0.5269, 0.5249, 0.7163], ["Al", 0.1928, 0.912, 0.8996], ["O", 0.87, 0.2587, 0.8465], ["Al", 0.4534, 0.4991, 0.9571], ["O", 0.8323, 0.8537, 0.5596], ["O", 0.4927, 0.3162, 0.7774], ["Al", 0.7817, 0.9194, 0.8533], ["O", 0.763, 0.4977, 0.5451], ["Al", 0.0735, 0.7317, 0.6633], ["O", 0.6949, 0.6942, 0.6768], ["Al", 0.7304, 0.9619, 0.5893], ["O", 0.9833, 0.0174, 0.5026], ["O", 0.8431, 0.3712, 0.6197], ["Al", 0.1398, 0.3781, 0.5274], ["Al", 0.2602, 0.9793, 0.6767], ["O", 0.1354, 0.6603, 0.8468], ["Al", 0.5457, 0.7765, 0.8912], ["O", 0.6304, 0.1989, 0.8209], ["O", 0.4858, 0.4183, 0.9118], ["Al", 0.2268, 0.5146, 0.6674], ["O", 0.7998, 0.192, 0.6857], ["Al", 0.7583, 0.4905, 0.6009], ["O", 0.6537, 0.2702, 0.545], ["O", 0.3723, 0.8718, 0.7091], ["O", 0.7961, 0.6451, 0.6081], ["O", 0.1262, 0.03, 0.6477], ["O", 0.6468, 0.0731, 0.6199], ["Al", 0.1203, 0.512, 0.863], ["O", 0.3782, 0.3671, 0.4609], ["O", 0.9829, 0.4359, 0.8697], ["Al", 0.2753, 0.7514, 0.8344], ["Al", 0.5005, 0.1127, 0.6263], ["Al", 0.6466, 0.5407, 0.6855], ["Al", 0.7046, 0.952, 0.7542], ["O", 0.4483, 0.1465, 0.5736], ["O", 0.618, 0.5189, 0.6296], ["O", 0.5973, 0.6366, 0.8948], ["O", 0.0326, 0.0187, 0.7614], ["O", 0.3218, 0.4298, 0.9775], ["Al", 0.7091, 0.1681, 0.5123], ["Al", 0.9256, 0.9207, 0.7725], ["O", 0.4978, 0.1919, 0.9349], ["O", 0.5805, 0.5736, 0.9819], ["O", 0.76, 0.0624, 0.8804], ["O", 0.332, 0.4625, 0.7671], ["Al", 0.4935, 0.9727, 0.7182], ["O", 0.629, 0.1319, 0.4649], ["O", 0.5123, 0.514, 0.4944], ["Al", 0.4177, 0.2719, 0.9007], ["Al", 0.7818, 0.0993, 0.9327], ["Al", 0.328, 0.9331, 0.5218], ["O", 0.2455, 0.5071, 0.5137], ["O", 0.995, 0.1363, 0.5862], ["O", 0.9843, 0.7782, 0.7894], ["Al", 0.2371, 0.6499, 0.942], ["Al", 0.0924, 0.5739, 0.5876], ["O", 0.8395, 0.968, 0.9543], ["O", 0.0752, 0.9907, 0.9211], ["Al", 0.3744, 0.3264, 0.6444], ["O", 0.8426, 0.9859, 0.6308], ["N", 0.4136, 0.0556, 0.6686], ["Al", 0.2057, 0.3892, 0.9419], ["O", 0.1246, 0.6493, 0.4658], ["O", 0.8509, 0.8937, 0.4622], ["O", 0.8928, 0.2104, 0.9367], ["O", 0.4554, 0.1021, 0.751], ["Al", 0.4708, 0.5451, 0.6026], ["O", 0.8215, 0.8678, 0.7333], ["O", 0.9792, 0.7666, 0.9534], ["O", 0.099, 0.2817, 0.7747], ["O", 0.1108, 0.5536, 0.7535], ["Al", 0.09, 0.4006, 0.7375], ["O", 0.0958, 0.9438, 0.57], ["Al", 0.8661, 0.3254, 0.6765], ["Al", 0.852, 0.4153, 0.8309], ["Al", 0.6214, 0.3602, 0.812], ["O", 0.3506, 0.4781, 0.6348], ["O", 0.6203, 0.8503, 0.6032], ["Al", 0.3752, 0.3964, 0.8162], ["N", 0.0098, 0.8062, 0.6204], ["O", 0.2852, 0.6269, 0.7005], ["O", 0.3898, 0.6386, 0.9515], ["O", 0.2697, 0.8009, 0.4945], ["O", 0.9271, 0.5079, 0.7949], ["N", 0.9987, 0.4289, 0.4877], ["Al", 0.652, 0.7006, 0.6204], ["Al", 0.9785, 0.2918, 0.6013], ["O", 0.9843, 0.7158, 0.7066], ["O", 0.8209, 0.6201, 0.7438], ["O", 0.4512, 0.7085, 0.6364], ["N", 0.0439, 0.421, 0.5727], ["Al", 0.4758, 0.7897, 0.5865], ["O", 0.2775, 0.0451, 0.8934], ["Al", 0.6299, 0.5939, 0.5219], ["O", 0.7485, 0.3824, 0.7833], ["O", 0.4054, 0.2565, 0.8451], ["Al", 0.8523, 0.9374, 0.5143], ["O", 0.2295, 0.7872, 0.9235], ["O", 0.7544, 0.4384, 0.6955], ["O", 0.3539, 0.8762, 0.5731], ["O", 0.6808, 0.1131, 0.9758], ["Al", 0.1445, 0.1844, 0.6612], ["Al", 0.1336, 0.1277, 0.759], ["O", 0.0157, 0.2668, 0.654], ["Al", 0.45, 0.41, 0.7356], ["Al", 0.9809, 0.2639, 0.4788], ["Al", 0.38, 0.4258, 0.5164], ["O", 0.5346, 0.8295, 0.9415], ["N", 0.7947, 0.9993, 0.8004], ["Al", 0.0011, 0.9809, 0.6156], ["N", 0.2028, 0.6788, 0.5705], ["O", 0.8261, 0.2325, 0.4819], ["O", 0.9458, 0.3895, 0.7204], ["O", 0.5063, 0.4697, 0.8307], ["O", 0.2221, 0.8191, 0.6537], ["O", 0.1967, 0.5219, 0.912], ["Al", 0.1682, 0.1372, 0.9168], ["O", 0.6337, 0.8625, 0.8543], ["N", 0.1869, 0.8853, 0.8424], ["Al", 0.9747, 0.6363, 0.7637], ["O", 0.9703, 0.6304, 0.5538], ["O", 0.3052, 0.708, 0.7851], ["O", 0.2428, 0.0675, 0.5343], ["Al", 0.5341, 0.284, 0.5746], ["O", 0.2221, 0.1325, 0.8072], ["Al", 0.2103, 0.6618, 0.5152], ["Al", 0.7726, 0.1419, 0.8321], ["Al", 0.3531, 0.7498, 0.6768], ["Al", 0.5129, 0.8859, 0.8193], ["Al", 0.9226, 0.4909, 0.5342], ["Al", 0.1517, 0.2633, 0.8273], ["Al", 0.4828, 0.163, 0.8032], ["Al", 0.3716, 0.1624, 0.7105], ["O", 0.7448, 0.0354, 0.5373], ["Al", 0.2812, 0.0193, 0.8381], ["O", 0.0494, 0.168, 0.4429], ["O", 0.4468, 0.9717, 0.492], ["O", 0.4247, 0.7884, 0.8519], ["O", 0.1548, 0.6212, 0.9887], ["Al", 0.2607, 0.5968, 0.7547], ["O", 0.2844, 0.3076, 0.5362], ["Al", 0.9653, 0.2921, 0.894]]}, "definitions": "The barrier for holes is the channel's valence edge less the insulator's, and that for electrons is the insulator's conduction edge less the channel's. By our own rule, the glass's valence edge passes over one filled level for every 20 anions, which in oxides usually puts it 0.2 to 0.7 eV under the highest, and with nitrogen can put it further. Its conduction edge passes over up to as many empty levels that are spread over fewer than ten atoms.", "run_times": ["r²SCAN and HSE06 on the channel's crystal in our DFT code (8 atoms): 41 s on 16 vCPUs (AMD EPYC).", "melt, quench and vibrations of the glass with PET-MAD, 6 runs (124 atoms): 1,336 to 3,092 s each on 4 vCPUs (AMD EPYC, Intel Xeon).", "r²SCAN relaxation of the glass in our DFT code, 6 runs (124 atoms): 96 to 401 s each on 16 vCPUs (AMD EPYC, Intel Xeon).", "levels of the glass in our DFT code, once with HSE06 and twice with dielectric-dependent PBE0, 6 runs (124 atoms): 102 to 258 s each on 16 vCPUs (AMD EPYC, Intel Xeon).", "melt and quench of the insulator on the channel with PET-MAD, 10 runs (260 atoms): 708 to 3,206 s each on 16 vCPUs (AMD EPYC, Intel Xeon).", "r²SCAN relaxation of the stack in our DFT code, 10 runs (260 atoms): 185 to 437 s each on 16 vCPUs (AMD EPYC, Intel Xeon)."]}